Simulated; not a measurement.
{"material": "I4₁/amd Sn(110) on P-3m1 PdTe₂(0001)", "family": "joints between two conductors", "design": {"substrate": "PdTe2", "film": "Sn", "fit": 1}, "method": "One abrupt interface between two stoichiometric slabs in vacuum, at 0 K, with the film strained to the substrate. Indices are on the axes of each space group's standard setting. Each crystal was relaxed beforehand in r²SCAN+rVV10 in VASP. The learned potential PET-MAD ranked its faces and endings, and with D3 chose the arrangement, and but for magnetic metals and some other magnets set the film's thinning and inner displacements and each slab's far face, which DFT holds as they are. r²SCAN+rVV10 in our DFT code (PAW, 480 eV, dipole correction) relaxed up to 6 Å on each side of the interface, and the same atoms of each slab alone, for up to three pairs of endings. The values are those of the pair with the highest work of separation less the cost of its two cuts, which is the potential's less what the bare slabs gain in DFT.", "check_against_measurements": {"summary": "The works were compared with published values for 30 pairs. The 6 pairs of solid elements, whose values rest on estimated surface energies, were 0.27 J/m² off (root mean square), but the 24 of a metal on a carbide, nitride or boride, mostly measured as liquid drops and then raised by 28% (the median by which the solid metals' calculated surface energies exceed their liquids' measured surface tensions), were 1.3 J/m² too high on average, and their differences hardly beat predicting none (1.15 against 1.26 J/m²). The work functions of 41 faces, nearly all of elements, were 0.31 eV off, and 0.11 eV too low on average. Works between other compounds, and the distance, are unchecked. About a fifth of the library was added after this comparison: most of its magnets, ordered alloys and semimetals, every crystal of over 24 atoms, and those with Pr, Nd or a noble gas.", "properties": {"work of separation": {"bar": "missed, with an error in a change of 1.18 J/m², against a bar of 0.45 and 1.44 for predicting no change", "least_change_taken_as_resolved": "1.45 J/m²"}, "contact potential": {"bar": "missed, with an error in a change of 0.41 eV, against a bar of 0.30 and 0.82 for predicting no change", "least_change_taken_as_resolved": "0.45 eV"}}}, "warnings": ["Nothing tests how far the two crystals would react in time, or whether this interface could be grown. Other faces, endings or oxygen contents can give very different values."], "substrate": {"formula": "PdTe2", "space_group": "P-3m1", "lattice_lengths_A": [4.056, 4.056, 5.169], "face": "(0001)", "cells_in_the_ending": 1, "outer_planes_before_relaxing": "Te, Pd at 1.4 Å, Te at 2.7 Å", "on_the_relaxed_bare_face": "each element's outermost atom lies at a depth of 0.0 Å for Te and 1.4 Å for Pd", "bare_work_function_eV": 4.89}, "film": {"formula": "Sn", "space_group": "I4_1/amd", "lattice_lengths_A": [5.836, 5.836, 3.185], "face": "(110)", "cells_in_the_ending": 1, "outer_planes_before_relaxing": "Sn, Sn at 2.1 Å", "note": "The lattice lengths are the unstrained crystal's, and the bare levels the strained film's.", "bare_work_function_eV": 4.53}, "fit": "9 cells of Sn(110) on 8 of PdTe₂(0001), with [1-10] along [11-20], in 114.0 Å² and 126 atoms; the film is strained by −1.7% and −2.0% in the plane and +1.6% along its normal", "values": {"work_of_separation_J_per_m2": 0.82, "shortest_distance_across_A": 2.9, "contact_potential_eV": -0.35}, "standard_errors": {}, "definitions": {"work_of_separation_J_per_m2": "The energy to part the interface into two relaxed slabs, with the film still strained.", "shortest_distance_across_A": "The shortest distance between an atom of the substrate and one of the film.", "contact_potential_eV": "The film's work function less the substrate's, on the bare faces that join."}, "search": ["the learned potential PET-MAD, with D3's dispersion, relaxed 32 placings, and has a work of separation of 0.74 J/m² for this one", "PdTe₂ ends, before relaxing and in one cell of its face, in Te, Pd at 1.4 Å, Te at 2.7 Å", "Sn ends, before relaxing and in one cell of its face, in Sn, Sn at 2.1 Å"], "other_endings": [], "bonding": "shortest distance across 2.90 Å (Sn–Te, the film's atom first); contacts within 1.17 times their covalent radii and 0.7 Å of both atoms' shortest: Sn–Te 10.5 per nm² at 2.90–3.22 Å", "structure": {"cell_A": [[-8.111, 0.0, 0.0], [4.056, -14.049, 0.0], [0.0, 0.0, 40.32]], "symbols": "Te Pd Te Te Pd Te Te Pd Te Te Pd Te Te Pd Te Te Pd Te Te Pd Te Te Pd Te Te Pd Te Te Pd Te Te Pd Te Te Pd Te Te Pd Te Te Pd Te Te Pd Te Te Pd Te Te Pd Te Te Pd Te Te Pd Te Te Pd Te Te Pd Te Te Pd Te Te Pd Te Te Pd Te Sn Sn Sn Sn Sn Sn Sn Sn Sn Sn Sn Sn Sn Sn Sn Sn Sn Sn Sn Sn Sn Sn Sn Sn Sn Sn Sn Sn Sn Sn Sn Sn Sn Sn Sn Sn Sn Sn Sn Sn Sn Sn Sn Sn Sn Sn Sn Sn Sn Sn Sn Sn Sn Sn", "substrate_atoms": 72, "positions_from_the_learned_potential_A": [[-0.0, -9.37, 7.16], [-2.03, -10.54, 8.52], [-2.03, -8.2, 9.87], [-0.0, -9.37, 12.33], [-2.03, -10.54, 13.7], [-2.03, -8.2, 15.06], [0.02, -9.36, 17.43], [-2.03, -10.56, 18.77], [-2.02, -8.22, 20.07], [-2.03, -5.85, 7.16], [-4.06, -7.03, 8.52], [-4.06, -4.68, 9.87], [-2.03, -5.85, 12.33], [-4.06, -7.02, 13.7], [-4.06, -4.68, 15.06], [-2.01, -5.83, 17.44], [-4.06, -7.0, 18.83], [-4.04, -4.68, 20.32], [-4.06, -2.34, 7.16], [-6.09, -3.51, 8.52], [-6.09, -1.17, 9.87], [-4.06, -2.34, 12.33], [-6.08, -3.51, 13.7], [-6.08, -1.17, 15.06], [-4.04, -2.33, 17.44], [-6.09, -3.53, 18.79], [-6.07, -1.17, 20.12], [-4.06, -9.37, 7.16], [2.03, -10.54, 8.52], [2.02, -8.2, 9.87], [-4.06, -9.37, 12.33], [2.03, -10.54, 13.7], [2.03, -8.2, 15.06], [-4.08, -9.35, 17.42], [2.03, -10.53, 18.82], [2.05, -8.18, 20.27], [-6.09, -5.85, 7.16], [-0.0, -7.03, 8.52], [-0.0, -4.68, 9.87], [-6.08, -5.85, 12.33], [-0.0, -7.02, 13.7], [-0.0, -4.68, 15.06], [-6.07, -5.86, 17.45], [0.03, -7.01, 18.83], [-0.04, -4.68, 20.29], [-0.0, -2.34, 7.16], [-2.03, -3.51, 8.52], [-2.03, -1.17, 9.87], [-0.0, -2.34, 12.33], [-2.03, -3.51, 13.7], [-2.03, -1.17, 15.06], [-0.02, -2.34, 17.43], [-2.03, -3.5, 18.83], [-2.01, -1.14, 20.24], [2.03, -12.88, 7.16], [-4.06, -0.0, 8.52], [-0.0, -11.71, 9.87], [2.03, -12.88, 12.33], [-4.06, 0.0, 13.7], [-0.0, -11.71, 15.06], [2.04, -12.89, 17.45], [0.0, -14.03, 18.82], [-0.0, -11.72, 20.31], [-2.03, -12.88, 7.16], [-0.0, -0.0, 8.52], [-4.06, -11.71, 9.87], [-2.03, -12.88, 12.33], [0.0, 0.0, 13.7], [-4.06, -11.71, 15.06], [-2.0, -12.86, 17.41], [-4.03, -14.03, 18.81], [-4.08, -11.72, 20.28], [-3.87, -3.33, 33.16], [-5.89, -4.11, 31.13], [-3.87, -4.88, 28.98], [-5.98, -2.14, 26.89], [-4.15, -3.49, 24.9], [-6.12, -3.62, 22.52], [0.19, -1.77, 33.16], [-1.84, -2.55, 31.13], [0.19, -3.32, 28.98], [-1.89, -0.62, 26.86], [0.06, -1.89, 24.75], [-2.17, -2.3, 22.92], [-3.87, -0.21, 33.16], [-5.89, -0.99, 31.13], [-3.87, -1.76, 28.98], [-1.91, -13.13, 26.83], [-3.84, -0.31, 24.59], [-6.23, -0.38, 22.94], [-3.87, -12.7, 33.16], [2.22, -13.48, 31.13], [-7.92, -0.2, 28.98], [2.1, -11.54, 26.92], [-4.1, -12.75, 24.81], [2.02, -12.9, 22.47], [0.19, -11.14, 33.16], [-1.84, -11.92, 31.13], [0.19, -12.69, 28.98], [-1.94, -9.97, 26.89], [-0.03, -11.3, 24.89], [-2.04, -11.45, 22.58], [-3.87, -9.57, 33.16], [2.22, -10.36, 31.13], [-3.87, -11.13, 28.98], [2.14, -8.41, 26.9], [-4.11, -9.7, 24.85], [1.87, -9.9, 22.82], [0.19, -8.01, 33.16], [-1.84, -8.8, 31.13], [0.19, -9.57, 28.98], [-1.91, -6.87, 26.85], [0.12, -8.14, 24.71], [-2.18, -8.39, 22.95], [-3.87, -6.45, 33.16], [-5.89, -7.24, 31.13], [-3.87, -8.01, 28.98], [-6.0, -5.32, 26.9], [-4.01, -6.53, 24.75], [1.89, -6.61, 22.83], [0.19, -4.89, 33.16], [-1.84, -5.68, 31.13], [0.19, -6.44, 28.98], [-1.96, -3.73, 26.89], [0.0, -4.96, 24.85], [-2.02, -5.28, 22.58]], "relaxed_positions_A": [[-0.0, -9.37, 7.16], [-2.03, -10.54, 8.52], [-2.03, -8.2, 9.87], [0.0, -9.37, 12.33], [-2.03, -10.54, 13.7], [-2.03, -8.2, 15.06], [0.05, -9.34, 17.42], [-2.01, -10.54, 18.74], [-2.02, -8.22, 20.07], [-2.03, -5.85, 7.16], [-4.06, -7.03, 8.52], [-4.06, -4.68, 9.87], [-2.03, -5.85, 12.33], [-4.06, -7.02, 13.7], [-4.06, -4.68, 15.06], [-2.01, -5.82, 17.43], [-4.06, -6.98, 18.82], [-4.03, -4.67, 20.33], [-4.06, -2.34, 7.16], [-6.09, -3.51, 8.52], [-6.09, -1.17, 9.87], [-4.06, -2.34, 12.33], [-6.08, -3.51, 13.7], [-6.08, -1.17, 15.06], [-4.01, -2.32, 17.43], [-6.07, -3.51, 18.76], [-6.08, -1.16, 20.11], [-4.06, -9.37, 7.16], [2.03, -10.54, 8.52], [2.02, -8.2, 9.87], [-4.06, -9.37, 12.33], [2.03, -10.54, 13.7], [2.03, -8.2, 15.06], [-4.06, -9.32, 17.4], [2.05, -10.53, 18.78], [2.04, -8.18, 20.24], [-6.09, -5.85, 7.16], [-0.0, -7.03, 8.52], [-0.0, -4.68, 9.87], [-6.08, -5.85, 12.33], [0.0, -7.02, 13.7], [0.0, -4.68, 15.06], [-6.06, -5.83, 17.44], [0.03, -7.0, 18.82], [-0.01, -4.67, 20.27], [-0.0, -2.34, 7.16], [-2.03, -3.51, 8.52], [-2.03, -1.17, 9.87], [0.0, -2.34, 12.33], [-2.03, -3.51, 13.7], [-2.03, -1.17, 15.06], [-0.0, -2.31, 17.42], [-2.02, -3.5, 18.82], [-2.01, -1.15, 20.26], [2.03, -12.88, 7.16], [-4.06, -0.0, 8.52], [-0.0, -11.71, 9.87], [2.03, -12.88, 12.33], [-4.06, 0.0, 13.7], [0.0, -11.71, 15.06], [2.05, -12.89, 17.45], [0.0, -14.02, 18.82], [0.02, -11.72, 20.29], [-2.03, -12.88, 7.16], [-0.0, -0.0, 8.52], [-4.06, -11.71, 9.87], [-2.03, -12.88, 12.33], [0.0, 0.0, 13.7], [-4.06, -11.71, 15.06], [-2.0, -12.84, 17.4], [-4.03, -14.01, 18.8], [-4.05, -11.7, 20.27], [-3.93, -3.2, 33.22], [-5.96, -3.99, 31.19], [-3.93, -4.76, 29.03], [-6.01, -2.24, 27.0], [-4.15, -3.33, 24.94], [-6.14, -3.63, 22.62], [0.12, -1.64, 33.22], [-1.91, -2.42, 31.19], [0.12, -3.19, 29.03], [-1.93, -0.71, 26.98], [0.05, -1.73, 24.8], [-2.11, -2.39, 22.94], [-3.93, -0.08, 33.22], [-5.96, -0.86, 31.19], [-3.93, -1.63, 29.03], [-1.92, -13.22, 26.89], [-3.77, -0.23, 24.61], [-6.15, -0.44, 22.94], [-3.93, -12.57, 33.22], [2.15, -13.35, 31.19], [-7.99, -0.07, 29.03], [2.09, -11.67, 26.97], [-4.06, -12.6, 24.81], [2.08, -12.92, 22.45], [0.12, -11.01, 33.22], [-1.91, -11.79, 31.19], [0.12, -12.56, 29.03], [-1.97, -10.05, 26.95], [-0.05, -11.19, 24.94], [-2.0, -11.51, 22.57], [-3.93, -9.45, 33.22], [2.15, -10.23, 31.19], [-3.93, -11.0, 29.03], [2.13, -8.51, 27.02], [-4.11, -9.52, 24.86], [1.83, -9.9, 22.86], [0.12, -7.88, 33.22], [-1.91, -8.67, 31.19], [0.12, -9.44, 29.03], [-1.93, -6.96, 26.94], [0.14, -8.03, 24.8], [-2.09, -8.49, 22.96], [-3.93, -6.32, 33.22], [-5.96, -7.11, 31.19], [-3.93, -7.88, 29.03], [-6.0, -5.43, 26.94], [-3.97, -6.39, 24.79], [1.94, -6.62, 22.81], [0.12, -4.76, 33.22], [-1.91, -5.55, 31.19], [0.12, -6.32, 29.03], [-1.97, -3.83, 26.95], [0.02, -4.84, 24.86], [-1.97, -5.39, 22.56]], "largest_force_eV_per_A": 0.033}, "run_times": ["structure search with the learned potential PET-MAD and D3 (126 atoms): 171 s on 16 vCPUs (AMD EPYC).", "r²SCAN+rVV10 relaxation of a slab in our DFT code, 3 runs (54 to 126 atoms): 69 to 759 s each on 16 vCPUs (Intel Xeon).", "r²SCAN+rVV10 single point of a slab in our DFT code, 3 runs (54 to 126 atoms): 65 to 360 s each on 16 vCPUs (Intel Xeon)."]}